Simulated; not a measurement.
{"formula": "Rh4PdPt5", "space_group": "P4/mmm", "property": "plasma frequency and Fermi velocity", "method": {"name": "r²SCAN", "program": "The DFT code and BoltzTraP2 26.3.1", "known_error": "In our tests on 28 metals, its plasma frequencies missed the measured ones by 13% in the median and were mostly too high, most of all in the magnets Fe and FeSn, at 1.7 and 2.6 times the measured."}, "notes": ["BoltzTraP2 interpolated the bands from 2379 irreducible k-points. The sums over the Fermi surface are at 300 K, without spin–orbit coupling. The plasma frequency is Drude's, unscreened. All electrons are taken to have one mean free path λ, which isn't calculated. Correlations that make electrons heavier are left out.", "These are the figures of the magnetic order that is given, and can change much with that order.", "The remaining notes are on the crystal's structure and ground state.", "The magnetic orders were compared without spin–orbit coupling, which is strong on Rh, and can change which is lowest.", "r²SCAN can give a metal moments that are too large, or that the real one lacks, and can choose the wrong order."], "caution": "The crystal's structure or ground state is in some doubt; see the notes after the results.", "structure": {"cell": {"a": 2.742, "c": 19.541}, "sites": [["Rh", "2g", 0, 0, 0.2018], ["Rh", "2g", 0, 0, 0.3999], ["Pd", "1a", 0, 0, 0], ["Pt", "1d", 0.5, 0.5, 0.5], ["Pt", "2h", 0.5, 0.5, 0.1036], ["Pt", "2h", 0.5, 0.5, 0.3009]], "relaxed_in": "r²SCAN", "starting_structure": "a calculated one from the Alexandria database"}, "values": {"plasma_frequency_eV": 6.25, "rms_fermi_velocity_1e5_m_per_s": 4.21, "resistivity_times_mean_free_path_1e-16_ohm_m2": 5.95, "lowest_plasma_frequency_eV": 5.18, "highest_plasma_frequency_eV": 6.72, "resistivity_times_mean_free_path_along_best_axis_1e-16_ohm_m2": 4.98, "resistivity_times_mean_free_path_along_worst_axis_1e-16_ohm_m2": 9.72, "spin_polarisation_of_current_percent": -2}, "ground_state": {"method": "r²SCAN", "program": "dft", "energy_above_hull_meV_per_atom": 3, "magnetic_order": "ferrimagnetic", "kind_of_order_is_decided_in_this_method": false}, "notes_on_the_results": {"notes": ["The plasma frequency is 6.72 eV in the ab plane and 5.18 along c, with a root mean square of 6.25.", "The resistivity times λ is 4.98 × 10⁻¹⁶ Ω m² in the ab plane and 9.72 along c, with a harmonic mean of 5.95.", "The mean plasma frequency is 4.37 eV for the majority spin and 4.47 eV for the minority spin, which add in squares. In these sums the two spins have 0.60 and 0.64 states per eV and atom, with root-mean-square velocities of 4.23 and 4.19 × 10⁵ m/s. With one relaxation time, the current's spin polarisation is 2%, in favour of the minority spin.", "The remaining notes are on the crystal's structure and ground state.", "The magnetic order is undecided, since the lowest states are too close to rank with confidence."]}, "run_times": {"this_property": ["r²SCAN single point with band energies, 17 runs (10 atoms, 676 k-points, spin-polarised): from 23 s (bands at 77 k-points) to 50 s (bands at 320 k-points) on 16 vCPUs, summing to 10 min.", "BoltzTraP2, band interpolation and Boltzmann transport, 5 runs (10 atoms): from 18 s (47 bands, 77 irreducible k-points) to 94 s (49 bands, 2,379 irreducible k-points) on 4 vCPUs (AMD EPYC), summing to 3.3 min.", "Together these used 2.9 vCPU-hours."]}}